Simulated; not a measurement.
{"formula": "La2Pd3Ge", "space_group": "Fmmm", "property": "plasma frequency and Fermi velocity", "method": {"name": "r²SCAN", "program": "The DFT code and BoltzTraP2 26.3.1", "known_error": "In our tests on 28 metals, its plasma frequencies missed the measured ones by 13% in the median and were mostly too high, most of all in the magnets Fe and FeSn, at 1.7 and 2.6 times the measured."}, "notes": ["BoltzTraP2 interpolated the bands from 861 irreducible k-points. The sums over the Fermi surface are at 300 K, without spin–orbit coupling. The plasma frequency is Drude's, unscreened. All electrons are taken to have one mean free path λ, which isn't calculated. Correlations that make electrons heavier are left out."], "values": {"plasma_frequency_eV": 2.61, "rms_fermi_velocity_1e5_m_per_s": 2.88, "resistivity_times_mean_free_path_1e-16_ohm_m2": 23.9, "lowest_plasma_frequency_eV": 2.1, "highest_plasma_frequency_eV": 3.0, "resistivity_times_mean_free_path_along_best_axis_1e-16_ohm_m2": 20.3, "resistivity_times_mean_free_path_along_worst_axis_1e-16_ohm_m2": 30.2}, "structure": {"cell": {"a": 7.984, "b": 8.84, "c": 15.519}, "sites": [["La", "8f", 0.25, 0.25, 0.25], ["La", "8g", 0.2487, 0, 0], ["Pd", "8i", 0, 0, 0.1738], ["Pd", "16m", 0, 0.2403, 0.4143], ["Ge", "8i", 0, 0, 0.3334]], "relaxed_in": "r²SCAN", "starting_structure": "a calculated one from the Alexandria database"}, "ground_state": {"method": "r²SCAN", "program": "dft", "energy_above_hull_meV_per_atom": 73, "magnetic_order": "none"}, "notes_on_the_results": {"notes": ["The plasma frequency is 3.00 eV along c, 2.66 along b and 2.10 along a, with a root mean square of 2.61. On their own k-mesh, these sums have 0.72 states per eV and atom at the Fermi level.", "The resistivity times λ is 20.3 × 10⁻¹⁶ Ω m² along c, 23.2 along b and 30.2 along a, with a harmonic mean of 23.9."]}, "run_times": {"this_property": ["r²SCAN single point with band energies, 7 runs (12 atoms, 189 k-points): from 20 s (bands at 56 k-points) to 78 s (bands at 320 k-points) on 16 vCPUs (Intel Xeon), summing to 6.2 min.", "BoltzTraP2, band interpolation and Boltzmann transport, 4 runs (12 atoms, 7 bands): from 2 s (129 irreducible k-points) to 5 s (861 irreducible k-points) on 4 vCPUs (AMD EPYC), summing to 13 s.", "Together these used 1.7 vCPU-hours."]}}